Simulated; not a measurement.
{"formula": "SrMg2RhGa", "space_group": "P4/mmm", "property": "orbital make-up of the electronic states", "method": {"name": "r²SCAN, with Löwdin's projections of the states", "program": "our DFT code", "known_error": "In our tests on 61 crystals, our DFT code and VASP agreed within 0.05 eV on a centre and 1 point on a share nine times in ten, but another choice of orbitals often changes a share by 10 to 60% of itself, and typically moves a centre by 0.1 eV, or by 0.3 for an early metal's d and 0.7 for a metal's p."}, "notes": ["Our DFT code projects the states on free atoms' orbitals, made orthogonal by Löwdin's method, and our own script averages over energy, so counts and shares are approximate.", "A shell's centre is the mean energy of the middle 80% of its filled states, over all its element's atoms, and its marks are the means around their 10% and 90% points. Its count includes its share of the bonds, so a formally empty shell has one too.", "Energies are from the Fermi level, and states are counted down to −12 eV, or −17 for Ga 4s and Ga 4p. A shell may have gaps between its marks, so its centre is a mean and needn't be a level. Weight in a distant band can pull a mark far out, and the centre too.", "Densities of states are of both spins, and are converged to about 5%, except beside narrow peaks and in dips. Those at the Fermi level are averaged over about 0.1 eV, so beside a steep edge they take in its tail.", "The rest of the states lies in shells that aren't named, such as most elements' outer s, or in no orbital, as between the atoms. Most metals' empty p shells aren't projected on, so their neighbours' counts and shares take in part of that weight.", "The empty d shell of Sr is projected on for the shares, and not for the counts.", "The d shell of Sr is wide enough to take in part of the neighbours' states, so its weight at the Fermi level can be too high."], "caution": "The crystal's structure or ground state is in some doubt; see the notes after the results.", "structure": {"cell": {"a": 4.985, "c": 4.828}, "sites": [["Sr", "1a", 0, 0, 0], ["Mg", "2e", 0, 0.5, 0.5], ["Rh", "1d", 0.5, 0.5, 0.5], ["Ga", "1c", 0.5, 0.5, 0]], "relaxed_in": "r²SCAN", "starting_structure": "a calculated one from the Alexandria database"}, "values": {"filled_shells": {"Rh 4d": {"electrons_per_atom": 8.8, "centre_eV": -2.75, "lower_mark_eV": -3.5, "upper_mark_eV": -2.0}, "Ga 4s": {"electrons_per_atom": 1.5, "centre_eV": -6.23, "lower_mark_eV": -7.3, "upper_mark_eV": -3.1}, "Ga 4p": {"electrons_per_atom": 2.9, "centre_eV": -2.19, "lower_mark_eV": -4.0, "upper_mark_eV": -0.4}}, "states_at_the_fermi_level_per_eV_per_atom": 0.46, "mean_states_per_eV_per_atom_in_ranges_from_the_fermi_level": {"−1.5 to 0 eV": 0.37, "−0.3 to 0 eV": 0.42, "0 to 0.3 eV": 0.4, "0 to 1.5 eV": 0.42}, "shares_at_the_fermi_level_percent": {"Sr 4d": 39, "Ga 4p": 21, "Rh 4d": 19, "Ga 4s": 1, "the rest": 21}, "states_at_the_fermi_level_per_eV_per_atom_of_its_element": {"Sr 4d": 0.88, "Rh 4d": 0.43, "Ga 4s": 0.013, "Ga 4p": 0.49}}, "ground_state": {"method": "r²SCAN", "program": "our DFT code", "energy_above_hull_meV_per_atom": 61, "magnetic_order": "ferromagnetic"}, "notes_on_the_results": {"notes": ["Within 1.5 eV of the Fermi level the density of states, per eV and atom and averaged over about 0.1 eV, is highest (0.58) at +0.50 eV. Within 1.5 eV of the Fermi level it is lowest (0.30) at +1.10 eV.", "The remaining notes are on the crystal's structure and ground state.", "DFT often gives a metal weak moments that the real one lacks, so this one's may not be real."]}, "run_times": {"this_property": ["Our DFT code, r²SCAN single point with density of states, 2 runs (5 atoms, 392 k-points, 2,366-point k-mesh for the density of states, spin-polarised): 20 to 22 s each on 16 vCPUs (AMD EPYC).", "Of these, the runs added for the analysis of the shells (methods run: r²SCAN) used 5.9 vCPU-minutes.", "Of these, the runs added for the analysis of the Fermi level (methods run: r²SCAN) used 5.3 vCPU-minutes.", "A calculation may also rest on runs that weren't added for it."]}}